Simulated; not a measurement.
{"formula": "K2SeCl2F4", "space_group": "I4/mmm", "property": "effective masses", "method": {"name": "r²SCAN without spin–orbit coupling or phonons, as the bare bands' conductivity masses, averaged over each edge's carriers at 300 K", "program": "The DFT code and BoltzTraP2 26.3.1", "known_error": "In our tests against HSE06 with spin–orbit coupling, r²SCAN's mean masses were 8% off for the electrons of 12 semiconductors and 13% off for the holes of nine, which were mostly too light."}, "notes": ["A carrier's mass is the harmonic mean over directions.", "The distance to the next band is the least at one k-point, among the states within 0.1 eV of the edge.", "Coordinates of k are in the reciprocal axes of the conventional cell.", "The remaining notes are on the crystal's structure and ground state.", "The gap of a halide in r²SCAN is typically 25 to 35% too narrow, by our tests."], "values": {"electron_mass_mₑ": 0.98, "electron_masses_by_direction_mₑ": {"in the ab plane": 11, "along c": 0.35}, "electron_density_of_states_mass_mₑ": 5.5, "effective_density_of_conduction_states_at_300_K_per_cm3": 3.3e+20, "conduction_bottom_at": "zone-boundary point k = (0.5, 0, 0.5)", "distance_to_the_next_conduction_band_eV": 1.64, "hole_mass_mₑ": 2.6, "hole_masses_by_direction_mₑ": {"in the ab plane": 3.2, "along c": 1.8}, "hole_density_of_states_mass_mₑ": 4.4, "effective_density_of_valence_states_at_300_K_per_cm3": 2.3e+20, "valence_top_at": "near k = (0, 0, 0.76)", "distance_to_the_next_valence_band_eV": 1.52}, "structure": {"cell": {"a": 6.47, "c": 8.569}, "sites": [["K", "4d", 0, 0.5, 0.25], ["Se", "2a", 0, 0, 0], ["Cl", "4e", 0, 0, 0.2837], ["F", "8h", 0.2109, 0.2109, 0]], "relaxed_in": "r²SCAN", "starting_structure": "a calculated one from the Alexandria database"}, "ground_state": {"method": "r²SCAN", "program": "dft", "energy_above_hull_meV_per_atom": 73, "magnetic_order": "none"}, "run_times": {"this_property": ["r²SCAN single point with band energies, 2 runs (9 atoms, 75 k-points): 6 s (bands at 1 k-point) and 10 s (bands at 40 k-points) on 4 vCPUs (Intel Xeon).", "r²SCAN single point with band energies, 5 runs (9 atoms, 75 k-points): from 8 s (bands at 266 k-points) to 22 s (bands at 320 k-points) on 16 vCPUs (Intel Xeon), summing to 68 s.", "BoltzTraP2, band interpolation and Boltzmann transport (9 atoms, 2 bands, 771 irreducible k-points): 21 s on 4 vCPUs (AMD EPYC).", "Together these used 21 vCPU-minutes."]}}